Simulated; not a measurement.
{"formula": "Ba3SnTeS4", "space_group": "Cmcm", "property": "point defect", "of": {"defect": "Sn vacancy"}, "method": {"name": "HSE06 supercell at one k-point, with the atoms held where r²SCAN+rVV10 left them after a search in PBEsol, and corrected for its size", "program": "VASP 6.6.1, with our DFT code for the band gap and the permittivities, and pydefect 0.10.1 for the correction"}, "notes": ["Charges from +2 to −4 were calculated, in a supercell of 54 atoms whose images lie 9.8 Å apart. There, at one mean-value k-point, away from Γ, VASP relaxed 44 defect structures with PBEsol, and then, with r²SCAN+rVV10, the best at each charge that the defect held. A relaxation stops, often at its first step in the second functional, once it is predicted to gain under 4 meV more in the first or 8 meV in the second, and that gain is counted. One that runs out of steps may have up to 50 meV left. The size correction (after Kumagai and Oba) uses a static permittivity of 13 to 27 by axis.", "The remaining notes are on the crystal's structure and ground state.", "The gap in r²SCAN+rVV10 is typically 20 to 30% too narrow, by our tests.", "With spin–orbit coupling a gap in r²SCAN+rVV10 is usually too narrow, so it needn't be nearer the real one than the gap without."], "caution": "Some of these results are doubtful; see the notes after them.", "structure": {"cell": {"a": 6.968, "b": 16.442, "c": 9.795}, "sites": [["Ba", "4c", 0, 0.0498, 0.25], ["Ba", "8f", 0, 0.3456, 0.0164], ["Sn", "4c", 0, 0.8162, 0.25], ["Te", "4c", 0, 0.504, 0.25], ["S", "8f", 0, 0.1068, 0.5475], ["S", "8g", 0.2264, 0.2313, 0.25]], "relaxed_in": "r²SCAN+rVV10", "starting_structure": "a calculated one from the Open Quantum Materials Database"}, "values": {"host_band_gap_eV": 2.76, "stable_charges": null, "transition_levels": [{"charges": "+2/0", "above_valence_band_eV": null, "below_conduction_band_eV": null}, {"charges": "0/-2", "above_valence_band_eV": null, "below_conduction_band_eV": null}, {"charges": "-2/-4", "above_valence_band_eV": 1.76, "below_conduction_band_eV": 1.0}]}, "ground_state": {"method": "r²SCAN+rVV10", "program": "our DFT code", "energy_above_hull_meV_per_atom": 10, "magnetic_order": "none"}, "notes_on_the_results": {"notes": ["VASP then ran HSE06 on seven of the defect's structures and on the perfect cell, with the atoms held. Those are the states that were stable in r²SCAN or might become so, and the hybrid hasn't tested any other charge. The valence-band top is the perfect cell's highest level, moved by r²SCAN's step from its k-point to the true top, and the gap of 2.8 eV is HSE06's by our DFT code. These values leave out spin–orbit coupling, which narrows the ground state's gap by 0.13 eV.", "As the Fermi level rises through the gap, the defect's charge seems to go from +2 to 0, then −2, then −4. (+2/0) isn't settled, and came out 0.85 eV above the valence-band top and 1.91 eV below the conduction-band bottom. It takes more than one electron at once (negative U), and there the charge +1 lies 0.35 eV higher. (0/−2) isn't settled: at a charge of −1, its hole might trap itself in so polar a crystal, and no distortion that would trap it was calculated. Whatever that state's energy, the charges 0 and −2 cross 1.53 eV above the valence-band top and 1.23 eV below the conduction-band bottom. The charge of 0 may not be stable at all, since the state at a charge of −1 may lie lower. (−2/−4) lies 1.76 eV above the valence-band top and 1.00 eV below the conduction-band bottom. It takes more than one electron at once (negative U), and there the charge −3 lies 0.46 eV higher.", "Counting from the valence-band top, the study from r²SCAN+rVV10's energies, in the same gap, has (+2/0) at 0.78 eV; (0/−2) unsettled at 1.44 eV; (−2/−4) at 1.70 eV.", "At a charge of −4, its 4 nearest S (at first 2.36 Å away) move about 0.05 Å outwards. At a charge of −2, one S atom nearby moves 1.0 Å, and then has 1 S at 2.10 Å, while one other S atom moves 0.8 Å. At a charge of 0, one S atom nearby moves 1.5 Å towards the site, and then has 2 S at 2.06 Å. At a charge of +2, one S atom nearby moves 2.1 Å, into the empty site, and then has 3 S at 2.04 Å.", "At a charge of −2 at least one starting structure didn't settle, or rearranged the whole cell, and is left out. At a charge of −2 or above, the vacancy's holes can bond the anions around it in many ways. So further starting structures brought those anions together, or moved one towards the empty site. The most promising new structures, if any, were also relaxed in r²SCAN+rVV10, and count where it finds them clearly lower. A still lower one isn't ruled out.", "At a charge of +2 it has in effect become S on Sn's site beside a vacancy of S. No barrier to that change was calculated, so a plain vacancy may persist, with other levels. Only the nearest neighbours are listed, so longer bonds may be left out.", "HSE06 often makes so wide a gap too narrow, by a few tenths of an eV or, in the widest, by over 2 eV, so levels may lie further from one edge or both than is given, and one just inside the true gap may be missed."], "on_the_method": {"known_error": "This sort of defect wasn't checked systematically, but donors' levels deeper than 0.1 eV were 0.3 eV from measured ones on average, and anion vacancies' 0.5 eV."}}, "run_times": {"this_property": ["Our DFT code, r²SCAN single point, 2 runs (18 atoms): 21 s (72 k-points) and 22 s (24 k-points) on 4 vCPUs (AMD EPYC).", "Our DFT code, r²SCAN single point with band energies (18 atoms, 24 k-points, bands at 49 k-points): 18 s on 16 vCPUs (AMD EPYC).", "Our DFT code, r²SCAN single point with band energies (18 atoms, 24 k-points, bands at 8 k-points): 21 s on 4 vCPUs (AMD EPYC).", "Our DFT code, HSE06 single point (18 atoms, 32 k-points): 1.9 min on 32 vCPUs (Intel Xeon).", "Our DFT code, r²SCAN single point with band energies (18 atoms, 45 k-points, bands at 4 k-points): 22 s on 4 vCPUs (Intel Xeon).", "Our DFT code, r²SCAN DFPT Γ-point phonons, permittivity and Born charges with their ground state (18 atoms, 36 k-points, further k-points of its own for the field's response): 56 s on 16 vCPUs (AMD EPYC).", "Our DFT code, r²SCAN DFPT Γ-point phonons with their ground state (18 atoms, 120 k-points): 73 s on 16 vCPUs (AMD EPYC).", "pydefect, finite-size charge corrections, 53 runs: 2 to 9 s each on 4 vCPUs, summing to 2.6 min.", "Its runs, timed or not, include those on the perfect crystal, and the semilocal search for the defect's structures."]}}